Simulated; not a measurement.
{"formula": "Y3Pd5Ag", "space_group": "P6_3/mcm", "property": "plasma frequency and Fermi velocity", "method": {"name": "r²SCAN", "program": "The DFT code and BoltzTraP2 26.3.1", "known_error": "In our tests on 28 metals, its plasma frequencies missed the measured ones by 13% in the median and were mostly too high, most of all in the magnets Fe and FeSn, at 1.7 and 2.6 times the measured."}, "notes": ["BoltzTraP2 interpolated the bands from 360 irreducible k-points. The sums over the Fermi surface are at 300 K, without spin–orbit coupling. The plasma frequency is Drude's, unscreened. All electrons are taken to have one mean free path λ, which isn't calculated. Correlations that make electrons heavier are left out."], "values": {"plasma_frequency_eV": 4.3, "rms_fermi_velocity_1e5_m_per_s": 5.68, "resistivity_times_mean_free_path_1e-16_ohm_m2": 16.1, "lowest_plasma_frequency_eV": 4.16, "highest_plasma_frequency_eV": 4.57, "resistivity_times_mean_free_path_along_best_axis_1e-16_ohm_m2": 14.5, "resistivity_times_mean_free_path_along_worst_axis_1e-16_ohm_m2": 17.1}, "structure": {"cell": {"a": 8.407, "c": 5.689}, "sites": [["Y", "6g", 0.358, 0, 0.25], ["Pd", "4d", "1/3", "2/3", 0], ["Pd", "6g", 0.6908, 0, 0.25], ["Ag", "2b", 0, 0, 0]], "relaxed_in": "r²SCAN", "starting_structure": "a calculated one from the Alexandria database"}, "ground_state": {"method": "r²SCAN", "program": "dft", "energy_above_hull_meV_per_atom": 57, "magnetic_order": "none"}, "notes_on_the_results": {"notes": ["The plasma frequency is 4.16 eV in the ab plane and 4.57 along c, with a root mean square of 4.30. On their own k-mesh, these sums have 0.42 states per eV and atom at the Fermi level.", "The resistivity times λ is 17.1 × 10⁻¹⁶ Ω m² in the ab plane and 14.5 along c, with a harmonic mean of 16.1."]}, "run_times": {"this_property": ["r²SCAN single point with band energies, 7 runs (18 atoms, 175 k-points): from 13 s (bands at 35 k-points) to 88 s (bands at 320 k-points) on 16 vCPUs (Intel Xeon), summing to 7.3 min.", "BoltzTraP2, band interpolation and Boltzmann transport, 4 runs (18 atoms): from 2 s (8 bands, 35 irreducible k-points) to 5 s (7 bands, 360 irreducible k-points) on 4 vCPUs (AMD EPYC), summing to 15 s.", "Together these used 2.0 vCPU-hours."]}}